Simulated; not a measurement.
{"formula": "HgPaCl4", "space_group": "Imma", "property": "orbital make-up of the electronic states", "method": {"name": "r²SCAN+rVV10, with Löwdin's projections of the states", "program": "our DFT code", "known_error": "In our tests on 61 crystals, our DFT code and VASP agreed within 0.05 eV on a centre and 1 point on a share nine times in ten, but another choice of orbitals often changes a share by 10 to 60% of itself, and typically moves a centre by 0.1 eV, or by 0.3 for an early metal's d and 0.7 for a metal's p."}, "notes": ["Our DFT code projects the states on free atoms' orbitals, made orthogonal by Löwdin's method, and our own script averages over energy, so counts and shares are approximate.", "A shell's centre is the mean energy of the middle 80% of its filled states, over all its element's atoms, and its marks are the means around their 10% and 90% points. Its count includes its share of the bonds, so a formally empty shell has one too.", "In reality the 5f states of Pa are much changed by spin–orbit coupling and by correlation, which are left out, so their figures are only a rough guide.", "The shares of the highest filled and the lowest empty state are means over any states that are degenerate with them. Those within 0.3 eV can differ, since a flatter band nearby can outweigh that state.", "The rest of the states lies in shells that aren't named, such as most elements' outer s, or in no orbital, as between the atoms. Most metals' empty p shells aren't projected on, so their neighbours' counts and shares take in part of that weight.", "The d shell of Pa is wide enough to take in part of the neighbours' states, so its weight in the filled states can be too high.", "These states are calculated without spin–orbit coupling, which would split Hg 5d.", "The remaining notes are on the crystal's structure and ground state.", "Few compounds of Pa have been made, so a missing competing phase is likelier than usual.", "A partly filled 5f shell has several states in r²SCAN, and a calculation can end in one that is up to 0.1 eV per atom above the lowest, with another gap and another ranking of the magnetic orders.", "r²SCAN puts the filled 5f levels of protactinium too high and the empty ones too low, so the real gap may be much wider than r²SCAN's, as it was by 1.5 to 2 eV in our tests of three dioxides.", "With spin–orbit coupling a gap in r²SCAN+rVV10 is usually too narrow, so it needn't be nearer the real one than the gap without.", "r²SCAN+rVV10 can choose the wrong magnetic order, or give one to a crystal that really has none."], "caution": "The crystal's structure or ground state is in some doubt; see the notes after the results.", "values": {"filled_shells": {"Hg 5d": {"electrons_per_atom": 10.0, "centre_eV": -4.73, "lower_mark_eV": -5.0, "upper_mark_eV": -4.5}, "Pa 6d": {"electrons_per_atom": 2.0, "centre_eV": null, "lower_mark_eV": null, "upper_mark_eV": -3.5}, "Pa 5f": {"electrons_per_atom": 1.8, "centre_eV": -1.53, "lower_mark_eV": -4.5, "upper_mark_eV": 0.0}, "Cl 3p": {"electrons_per_atom": 5.2, "centre_eV": -4.08, "lower_mark_eV": -5.5, "upper_mark_eV": -3.1}}, "shares_within_0.3_eV_of_the_valence_band_top_percent": {"Pa 5f": 99, "the rest": 1}, "shares_within_0.3_eV_of_the_conduction_band_bottom_percent": {"Pa 5f": 90, "Cl 3p": 5, "Pa 6d": 3, "the rest": 3}, "shares_of_the_highest_filled_state_percent": {"Pa 5f": 93, "the rest": 6}, "shares_of_the_lowest_empty_state_percent": {"Pa 5f": 95, "Cl 3p": 2, "the rest": 3}, "other_spins_edge_below_the_valence_band_top_eV": 0.43, "other_spins_edge_above_the_conduction_band_bottom_eV": 0.49, "top_and_bottom_have_opposite_spins": false}, "structure": {"cell": {"a": 7.54, "b": 17.322, "c": 6.196}, "sites": [["Hg", "4e", 0, 0.25, 0.2683], ["Pa", "4a", 0, 0, 0], ["Cl", "8g", 0.25, 0.0709, 0.25], ["Cl", "8h", 0, 0.1168, 0.7537]], "relaxed_in": "r²SCAN+rVV10", "starting_structure": "a calculated one from the Alexandria database"}, "ground_state": {"method": "r²SCAN+rVV10", "program": "our DFT code", "energy_above_hull_meV_per_atom": 161, "magnetic_order": "ferromagnetic", "kind_of_order_is_decided_in_this_method": false}, "notes_on_the_results": {"notes": ["Part of Pa 6d lies far down, among the s bands, which pull its lower mark down to −16.3 eV, and can pull its centre too, which comes out at −6.61 eV, so neither is given as a value.", "Energies are from the valence-band top, and states are counted down to −12 eV, or −17 for Hg 5d, Pa 6d and Cl 3p. A shell may have gaps between its marks, so its centre is a mean and needn't be a level. Weight in a distant band can pull a mark far out, and the centre too.", "The remaining notes are on the crystal's structure and ground state.", "The crystal's relaxation began in space group C2/c with 12 atoms in the primitive cell, and ended within 0.03 Å of the higher symmetry of space group Imma.", "The crystal's strongest bonds, judged by their lengths, formed layers before its relaxation, and now form a three-dimensional network.", "The ground state's moments on protactinium are the spins alone, without the orbital moments that spin–orbit coupling brings. The real moments on protactinium, and their order, may be quite different, or they may vanish.", "The magnetic order is undecided, since the lowest states are too close to rank with confidence."]}, "run_times": {"this_property": ["Our DFT code, r²SCAN+rVV10 single point with density of states (12 atoms, 5×5×5 k-mesh, 800-point k-mesh for the density of states, spin-polarised): 3.0 min on 16 vCPUs (Intel Xeon)."]}}